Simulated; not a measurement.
{"formula": "Li2Ba3TaO6", "space_group": "P-3m1", "property": "optical response and colour of a metal", "method": {"name": "r²SCAN", "program": "dft", "known_error": "In our tests on 21 metals, its reflectance near 633 nm missed the measured one by 4 percentage points in the median, but by 19 to 28 in copper, TiN and AuAl₂, and in an earlier test by 38 in VN."}, "notes": ["The spectrum is that of independent particles, without local fields or spin–orbit coupling. The free electrons' damping isn't calculated, but taken as 0.1 eV. The transitions between bands are smeared by 0.1 eV, and their lifetimes, which would smooth peaks and dips, are left out.", "A reflectance is a flat surface's at normal incidence, and the colour is that of its mirror reflection in daylight. They and ε are means over polarisations. The film is free-standing and has that mean ε, and the sunlight is AM1.5G. The sphere is far smaller than the wavelength, and a value for a range is a mean over photon energy.", "These are the figures of the magnetic order that is given, and can change much with that order. The plasma energy and colour can be far off if the moments are false.", "The lowest plasmon is taken as the first energy at which ε₁ rises through zero with an ε₂ under 2, or under 5 if that zero is sharp. The strongest peak of energy loss can lie far higher.", "The remaining notes are on the crystal's structure and ground state.", "Without a U, r²SCAN can turn an insulating oxide or halide with moments into a metal.", "r²SCAN can give a metal moments that are too large, or that the real one lacks, and can choose the wrong order."], "caution": "The crystal's structure or ground state is in some doubt; see the notes after the results.", "values": {"unscreened_plasma_energy_of_free_electrons_eV": 1.28, "least_unscreened_plasma_energy_over_polarisations_eV": 0.61, "polarisation_of_plasmon_and_onset": "across c", "lowest_plasmon_eV": 1.06, "interband_onset_eV": null, "width_of_clear_window_above_plasmon_eV": 3.32, "reflectance_percent": {"450 nm": 11, "550 nm": 10, "633 nm": 9, "650 nm": 9}, "permittivity_at_633_nm": {"ε1": 3.4, "ε2": 0.44}, "interband_ε2": {"0.5 eV": 4.7, "0.75 eV": 1.1, "1 eV": 0.45, "1.25 eV": 0.26, "1.5 eV": 0.34, "2 eV": 0.41, "3 eV": 0.62, "5 eV": 1.8}, "colour_CIELAB": {"L*": 38, "a*": -1, "b*": -4, "C*": 4}, "sunlight_absorbed_by_an_opaque_piece_percent": 85, "daylight_through_a_10_nm_film_percent": 93, "width_of_hyperbolic_range_eV": 0.54, "absorption_of_a_small_sphere_in_water_um2_per_um3": {"400 to 700 nm": 2.4, "700 to 1350 nm": 3.0}, "mean_interband_ε2_from_800_to_2500_nm": 0.91}, "structure": {"cell": {"a": 5.842, "c": 6.963}, "sites": [["Li", "2d", "1/3", "2/3", 0.2338], ["Ba", "1a", 0, 0, 0], ["Ba", "2d", "1/3", "2/3", 0.6429], ["Ta", "1b", 0, 0, 0.5], ["O", "6i", 0.1598, 0.8402, 0.3304]], "relaxed_in": "r²SCAN", "starting_structure": "a calculated one from the Alexandria database"}, "ground_state": {"method": "r²SCAN", "program": "dft", "energy_above_hull_meV_per_atom": 22, "magnetic_order": "ferromagnetic", "kind_of_order_is_decided_in_this_method": false}, "notes_on_the_results": {"notes": ["The free electrons' plasma energy is 1.28 eV (1.5 across c and 0.6 along c). The plasmon is given for light polarised across c, where the crystal conducts best. With the transitions between bands, the lowest plasmon lies at 1.06 eV, where that polarisation's ε₁ rises through zero and ε₂, with the free electrons' part, is 0.66. By axis, the lowest plasmons are: 1.06 eV across c and none under 8 eV (a zero at 0.30 eV is too damped) along c.", "Up to 8 eV, the mean ε₂ of the transitions between bands has a local peak of 4.3 at 6.0 eV. For light polarised across c, the ε₂ of the transitions between bands is already over 1 at 0.3 eV, the lowest energy that is looked at, so no onset is given. But it falls under 1 higher up. Counting only energies below 5 eV, it stays there longest from 0.86 eV, and that stretch ends at 4.39 eV. It stays under 1 from the plasmon up to 4.39 eV, which is a clear window of 3.32 eV.", "At 633 nm, depending on the polarisation, it reflects 7% across c and 13% along c, a contrast of 7 points by the unrounded values.", "Between 0.5 and 5 eV, a small sphere of it in water absorbs with its most prominent peak at 0.80 eV, where its cross-section for each volume is 33 μm² per μm³ and ε is −3.1 + 1.7i for the polarisation that absorbs most. The sphere's plasmon needs ε₁ near −3.5 and a small ε₂.", "From 0.42 eV to 0.96 eV the crystal is hyperbolic: ε₁ is negative for one polarisation and positive for another, and in both larger in size than ε₂. The loss matters least at 0.68 eV, where ε is −5.9 + 2.8i across c and 3.1 + 0.50i along c. Its lower end is set by the positive ε₁, and just beyond it ε is 1.5 + 1.7i along c. Its upper end is set by the negative ε₁, and just beyond it ε is −0.86 + 0.90i across c.", "The remaining notes are on the crystal's structure and ground state.", "The magnetic order is undecided, since no order with opposed spins was tried.", "The ground state's Fermi level lies about 1.4 eV above a gap of about 1.3 eV, with 1 electron between them for every 12 atoms."]}, "run_times": {"this_property": ["r²SCAN single point with independent-particle optics (12 atoms, 525 k-points, 125 bands, k·p interpolation between the k-points, spin-polarised): 67 s on 16 vCPUs (Intel Xeon)."]}}